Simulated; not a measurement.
{"formula": "Sr2Ir3CuAs4", "space_group": "P-4m2", "property": "relaxed structure and formation energy", "method": {"name": "r²SCAN", "program": "dft", "known_error": "On compounds other than oxides and halides in our tests, it missed measured formation enthalpies by 0.06 eV per atom and volumes by 1.6% on average. Its competing phases and elements may have used any of our builds. Put on one zero, their energies agreed within 0.13 meV per atom in nine of ten, but about one magnetic run in fifty ended in another state."}, "notes": ["A learned potential took the relaxation's first steps, and DFT finished it. No distortion of lower symmetry was looked for, except any that an order of spins or orbitals brings, so the crystal may be unstable against one.", "The values with spin–orbit coupling rest on a further run, with no atom moved. All the others leave it out.", "The hull is built from a list of measured and predicted phases of these elements, in the same method. Most of those were relaxed by a learned potential and then loosely by DFT, which in a few left the potential's cell as it was.", "In our tests the cohesive energies of 22 transition metals missed by 0.4 eV per atom on average, and a compound carries its elements' errors in proportion.", "The states at the Fermi level are averaged over about 0.1 eV.", "A label such as Ir1 counts that element's sites, in the structure's order.", "The formation energy is relative to fcc Sr (ferromagnetic in r²SCAN, unlike the real metal; the moments lower that metal by about 8 meV per Sr atom), fcc Ir, fcc Cu and black As (not its usual form).", "Our list of phases has no other structure of this formula, so none was compared."], "structure": {"cell": {"a": 4.4, "c": 9.789}, "sites": [["Sr", "2g", 0, 0.5, 0.2526], ["Ir", "1a", 0, 0, 0], ["Ir", "2g", 0, 0.5, 0.6139], ["Cu", "1b", 0.5, 0.5, 0], ["As", "1c", 0.5, 0.5, 0.5], ["As", "1d", 0, 0, 0.5], ["As", "2g", 0, 0.5, 0.8694]], "relaxed_in": "r²SCAN", "before_relaxation": {"source": "a calculated one from the Alexandria database", "space_group": "P-4m2", "cell": {"a": 4.418, "c": 9.95}, "sites": [["Sr", "2g", 0, 0.5, 0.251], ["Ir", "1a", 0, 0, 0], ["Ir", "2g", 0, 0.5, 0.6169], ["Cu", "1b", 0.5, 0.5, 0], ["As", "1c", 0.5, 0.5, 0.5], ["As", "1d", 0, 0, 0.5], ["As", "2g", 0, 0.5, 0.8688]]}}, "values": {"formation_energy_eV_per_atom": -0.623, "energy_above_hull_meV_per_atom": 106, "cohesive_energy_eV_per_atom": 4.66, "band_gap_eV": 0.0, "states_at_fermi_level_per_eV_per_atom": 0.53, "unenhanced_sommerfeld_coefficient_mJ_per_K2_per_mol_of_atoms": 1.24, "density_g_per_cm3": 9.77, "volume_Å3_per_atom": 18.95, "magnetic_order": "none", "formation_energy_with_spin_orbit_eV_per_atom": -0.616, "band_gap_with_spin_orbit_eV": 0.0, "states_at_fermi_level_with_spin_orbit_per_eV_per_atom": 0.52, "dimensions_of_bonding": 3, "is_polar": false, "nearest_neighbours_Å": {"Ir–As": 2.47, "Cu–As": 2.54, "Sr–As": 3.27}, "neighbours": {"Sr": "8 As (4 at 3.27 and 4 at 3.33 Å), 6 Ir (2 at 3.31 and 4 at 3.37 Å) and 2 Cu at 3.31 Å [1 more As at 3.75 Å]", "Ir1": "4 As at 2.54 Å and 4 Cu at 3.11 Å [IrAs₄ tetrahedron, angles 105 to 120°]", "Ir2": "5 As (4 at 2.47 and 1 at 2.50 Å) [distorted IrAs₅ square pyramid]", "Cu": "4 As at 2.54 Å and 4 Ir at 3.11 Å [CuAs₄ tetrahedron, angles 105 to 120°]", "As1 and As2": "4 Ir at 2.47 Å and 4 Sr at 3.27 Å", "As3": "3 Ir (1 at 2.50 and 2 at 2.54 Å), 2 Cu at 2.54 Å and 4 Sr at 3.33 Å"}, "shortest_distances_of_other_pairs_Å": {"Ir–Ir": 3.83}, "lowest_mixture_of_other_formulas": [{"formula": "SrIr2As2", "space_group": "P3_221", "share_of_atoms": 0.5, "formation_energy_eV_per_atom": -0.725, "structure_is_by_analogy": true}, {"formula": "SrCuAs", "space_group": "P6_3/mmc", "share_of_atoms": 0.3, "formation_energy_eV_per_atom": -0.944, "structure_is_from": "the Materials Project"}, {"formula": "IrAs2", "space_group": "P2_1/c", "share_of_atoms": 0.15, "formation_energy_eV_per_atom": -0.555, "structure_is_from": "the Materials Project"}, {"formula": "Ir", "share_of_atoms": 0.05}], "energy_above_that_mixture_meV_per_atom": 106}, "notes_on_the_results": {"notes": ["Through its 8 As, Sr shares faces with 4 Sr and 5 Ir, edges with 4 Sr, 2 Ir and 2 Cu, and corners with 4 Sr, 8 Ir and 4 Cu. Through its 4 As, Ir1 shares edges with 4 Sr and 4 Cu, and corners with 8 Sr and 8 Ir (Ir–As–Ir 120°). Through its 5 As, Ir2 shares faces with 5 Sr, edges with 4 Ir, and corners with 4 Sr, 6 Ir (Ir–As–Ir 120 to 126°) and 2 Cu. Through its 4 As, Cu shares edges with 4 Sr and 4 Ir, and corners with 8 Sr, 4 Ir and 4 Cu (Cu–As–Cu 120°).", "No lower state came from starting with parallel or opposed spins. The first, coarse run had moments, which died in the relaxation."]}, "run_times": {"relaxation_and_ground_state": ["The learned potential PET-MAD, first guess at the structure, which DFT may not use (10 atoms): 13 s on 4 vCPUs (AMD EPYC).", "r²SCAN single point, 9 runs (10 atoms): from 13 s (192 k-points, light settings) to 28 s (486 k-points) on 4 vCPUs (AMD EPYC), summing to 2.8 min.", "r²SCAN single point, 3 runs (20 atoms, spin-polarised, light settings): from 18 s (100 k-points) to 32 s (128 k-points) on 16 vCPUs (AMD EPYC), summing to 71 s.", "r²SCAN relaxation, 3 runs (10 atoms): from 14 s (486 k-points, 4 steps) to 22 s (196 k-points, spin-polarised, 5 steps) on 16 vCPUs (AMD EPYC), summing to 53 s.", "r²SCAN single point with band energies (10 atoms, 256 k-points, bands at 126 k-points): 18 s on 16 vCPUs (AMD EPYC).", "r²SCAN single point with density of states (10 atoms, 147 k-points, 1,176-point k-mesh for the density of states): 35 s on 4 vCPUs (AMD EPYC).", "r²SCAN+SOC single point with density of states (10 atoms, 147 k-points, 1,176-point k-mesh for the density of states): 44 s on 16 vCPUs (AMD EPYC).", "Together these used 64 vCPU-minutes."]}}